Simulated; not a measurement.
{"formula": "Li6Ho(BO3)3", "space_group": "P2_1/c", "property": "point defect", "of": {"defect": "N on O's site", "site": ["O", "4e", 0.3526, 0.6854, 0.1648]}, "method": {"name": "r²SCAN supercell at one k-point, searched from several starting structures in PBEsol, relaxed in VASP, given its energies by single points in our DFT code, corrected for its size, and set against HSE06's band edges", "program": "VASP 6.6.1 for the supercells' structures, with our DFT code for their energies, our DFT code for the band edges and the permittivity, and pydefect 0.10.1 for the correction", "known_error": "Twenty-four acceptors' levels were 0.26 eV from measured ones on average, and mostly too deep; formation energies were 0.5 eV off for Schottky and Frenkel pairs, nearly all in halides, and a like calculation of neutral oxygen vacancies was 0.8 eV off. All those tests but the oxygen vacancies' had VASP's energies for the supercells, and not our DFT code's. The cells weren't relaxed again in our DFT code, which would usually change the energies only slightly. A capture's relaxation and emission peak are more sensitive to that."}, "notes": ["Aligned by the mean electrostatic potential, HSE06's valence-band top lies 0.84 eV below r²SCAN's, and its conduction-band bottom 0.33 eV above r²SCAN's, whose gap is 5.42 eV with the supercell's settings. The 4f electrons of Ho are held in the core, so any band edge, level or trapping that they would bring is left out. Unless it is said below, a deep level stays put while those edges move, so its depth changes by that edge's shift.", "The remaining notes are on the crystal's structure and ground state.", "Ho is calculated as trivalent, with its 4f electrons held in the core, so their moment and levels are left out. Its PAW file is pslibrary's, regenerated with an added f projector that was set by agreement with VASP.", "The gap in r²SCAN is usually too narrow, but the 4f levels that are left out, above all Pr's and Tb's, can really lie inside a wide gap, and make the real one narrower still."], "caution": "Some of these results are doubtful; see the notes after them.", "values": {"host_band_gap_eV": 6.59, "stable_charges": [1, 0, -1], "transition_levels": [{"charges": "+1/0", "above_valence_band_eV": null, "below_conduction_band_eV": null}, {"charges": "0/-1", "above_valence_band_eV": 2.48, "below_conduction_band_eV": 4.11}], "formation_energy_with_fermi_level_at_valence_band_top_eV": {"+1": null, "0": 2.78, "-1": 5.25}, "formation_energy_with_fermi_level_in_mid_gap_eV": 1.96, "growth_for_these_energies": {"favours_the_defect": "most", "chemical_potentials_from_elements_at_0_K_eV": {"N": -1.03, "O": -3.65}, "in_equilibrium_with": ["N₂ gas at 1000 K and 1 bar", "solid HoBO₃ from the Materials Project", "solid BN from the Materials Project", "solid Ho₂O₃ from the Materials Project"]}, "unpaired_electrons": {"+1": null, "0": 1, "-1": 0}, "capture_of_a_carrier": {"charge_before": 0, "captures": "electron", "zero_phonon_line_eV": 4.11, "relaxation_energy_eV": null, "mean_phonon_energy_meV": null, "huang_rhys_factor": null, "classical_barrier_to_nonradiative_capture_eV": null, "emission_peak_if_radiative_eV": null, "emission_width_at_300_K_eV": null}}, "structure": {"cell": {"a": 7.144, "b": 16.285, "c": 6.611, "beta": 105.28}, "sites": [["Li", "4e", 0.0459, 0.03, 0.1705], ["Li", "4e", 0.0609, 0.7049, 0.0457], ["Li", "4e", 0.1936, 0.5347, 0.0557], ["Li", "4e", 0.2154, 0.2058, 0.8657], ["Li", "4e", 0.3643, 0.0531, 0.9166], ["Li", "4e", 0.4291, 0.0037, 0.3236], ["Ho", "4e", 0.4194, 0.6903, 0.8475], ["B", "4e", 0.0599, 0.6155, 0.6892], ["B", "4e", 0.2147, 0.1213, 0.5001], ["B", "4e", 0.4145, 0.6354, 0.3381], ["O", "4e", 0.0363, 0.0884, 0.4141], ["O", "4e", 0.0782, 0.6987, 0.7292], ["O", "4e", 0.1076, 0.0788, 0.9241], ["O", "4e", 0.2237, 0.5685, 0.7711], ["O", "4e", 0.2409, 0.2032, 0.5581], ["O", "4e", 0.3526, 0.6854, 0.1648], ["O", "4e", 0.3818, 0.0744, 0.5401], ["O", "4e", 0.4104, 0.5525, 0.3238], ["O", "4e", 0.491, 0.674, 0.5289]], "relaxed_in": "r²SCAN", "starting_structure": "a measured one from the Crystallography Open Database"}, "ground_state": {"method": "r²SCAN", "program": "our DFT code", "energy_above_hull_meV_per_atom": 2, "magnetic_order_without_4f_moments": "none"}, "notes_on_the_results": {"notes": ["Charges from +1 to −1 were calculated, in a supercell of 228 atoms whose images lie 10.9 Å apart. There, at one mean-value k-point, away from Γ, VASP relaxed eleven defect structures with PBEsol, and then, with r²SCAN, the best at each charge that the defect held. A relaxation stops, often at its first step in the second functional, once it is predicted to gain under 4 meV more in the first or 8 meV in the second, and that gain is counted. One that runs out of steps may have up to 50 meV left. The size correction (after Kumagai and Oba) uses a static permittivity of 6.9 to 9.0 by axis. Of three sites it is on the one that is lowest at a charge of −1, by 0.40 and 0.40 eV in PBEsol. Its other charges were started only there, and on another site its levels may differ. Of the nine sites that O has, only three were calculated.", "The formation energies and levels are from single points in our DFT code with r²SCAN, at the same k-point, on the structures that VASP relaxed: the perfect cell's and the defect's at charges of +1, 0 and −1. The elements' energies are our DFT code's too, as the chemical potentials are. The structures, the spins, the orbitals that decide which states count and the relaxation that follows a capture are VASP's. So are r²SCAN's own gap and band edges above, and the energy by which the perfect crystal traps a carrier, which therefore compares only roughly with the energies here. Our DFT code holds the 4f electrons of Ho in the core too, with an f projector that was set by agreement with VASP.", "At a charge of −1, it has 1 B at 1.41 Å, 2 Li at 2.03 to 2.19 Å and 1 Ho at 2.20 Å, where O had 1 B at 1.38 Å, 1 Li at 2.05 Å and 1 Ho at 2.27 Å. At a charge of 0, with one unpaired electron and 64% of the atoms' spin on one N, it has 1 B at 1.42 Å and 1 Li at 2.07 Å, where O had 1 B at 1.38 Å and 1 Li at 2.05 Å. At a charge of +1, it has 1 B at 1.39 Å and 1 Li at 2.17 Å, where O had 1 B at 1.38 Å and 1 Li at 2.05 Å, and lies 0.3 Å off the site.", "These energies put the crystal 2 meV per atom above its competing phases of other formulas, which is within the functional's error, so it is taken as level with them, which narrows the chemical potentials' range or fixes them.", "At a charge of 0 the defect can capture an electron from the conduction-band bottom, which frees 4.11 eV. The energy that the atoms then give to phonons is too sensitive to the small forces that were left on the initial structure, so it isn't given, and nor is what follows from it. Any error in HSE06's gap passes into these energies. The electron is taken from its band's edge, though by this method it first traps itself in this crystal, by 0.85 eV, which would lower the zero-phonon line by as much.", "N₂ and O₂ are taken as no richer than at 1000 K and 1 bar, and all else is at 0 K. With the Fermi level less than 1.33 eV below the conduction-band bottom its energy is below zero, so it would form until it had pushed the Fermi level back.", "The level (+1/0) lies inside r²SCAN's own valence band, and would leave the gap if it moved with that edge to HSE06's. By this method, the last hole at a charge of +1 is bound hardly more deeply, if at all, than one that traps itself in the perfect crystal, which gains 0.93 eV with its self-interaction avoided. So it may belong or pass to the host, and that charge may not be stable. Only the nearest neighbours are listed, so longer bonds may be left out. HSE06 often makes so wide a gap too narrow, by a few tenths of an eV or, in the widest, by over 2 eV, so levels may lie further from one edge or both than is given, and one just inside the true gap may be missed. The edges' error also passes into the formation energies of charged states, and of those with a shallow or localised carrier.", "With two or more holes, this defect may have a lower structure than the search found, since the atoms around it can then bond or move in more ways than were tried. So the values that this is likeliest to change aren't given, and the others are for the structures that were found."]}, "run_times": {"this_property": ["Our DFT code, r²SCAN single point (76 atoms, 16 k-points): 13 s on 16 vCPUs (AMD EPYC).", "Our DFT code, HSE06 single point (76 atoms, 10 k-points): 3.0 min on 32 vCPUs (AMD EPYC).", "Our DFT code, r²SCAN single point with band energies (76 atoms, 24 k-points, bands at 4 k-points): 19 s on 16 vCPUs (AMD EPYC).", "Our DFT code, r²SCAN DFPT Γ-point phonons, permittivity and Born charges with their ground state (76 atoms, 16 k-points): 1.8 h on 16 vCPUs (AMD EPYC).", "pydefect, finite-size charge corrections, 12 runs: 3 to 4 s each on 4 vCPUs (AMD EPYC), summing to 43 s.", "Our DFT code, r²SCAN single point, 4 runs (228 atoms, 1 k-point): from 34 s to 90 s (charged cell) on 16 vCPUs (Intel Xeon), summing to 4.1 min.", "Its runs, timed or not, include those on the perfect crystal, and any on an element, but not those behind its hull of competing phases."]}}